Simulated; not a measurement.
{"film": "amorphous In–Ga oxide (In:Ga = 2:1)", "defect": "one added H", "method": "Plane-wave PAW DFT in VASP 6.6.1, with the potentials In_d, Ga_d_GW, Zn, O and H, at 450 eV, in a periodic amorphous cell of about 72 metal atoms, made self-consistent at the one k-point (¼, ¼, ¼). Each run begins with a rough one in PBEsol, which in a charged cell gives a BRMIX warning, as it starts from neutral atoms. Every run is a single point at a structure that r²SCAN relaxed in our DFT code, in a cell that a learned potential had quenched. A defect's structure is a minimum from a search about one site. It needn't be the lowest there, nor its charge the stable one. The cell has one defect for about 100 O, and a uniform background cancels any charge. Its O are matched to the perfect film's by the least movement, which also names any vacant site, and a distance from the defect is from the nearest of that site and its H. r²SCAN and LAK are meta-GGAs, and HSE06 is a screened hybrid. A shift is a core electron's binding energy, as XPS sees it, less its element's mean in the perfect cell. An initial-state shift has no hole, and is that of the depth of r²SCAN's 1s level, for the metals too. A shift with the hole comes from the cost in total energy of taking an electron from one atom's O 1s, In 3d, Ga 2p or Zn 2p shell and out of the cell, while the valence electrons relax, without spin, and the atoms and the other core electrons are held. That cost less the 1s level's depth is set against its mean over eight O, or two atoms of that metal, drawn at random from the perfect cell, and the difference is added to the initial-state shift. A defect's cell is aligned with the perfect one on the levels of the half of the atoms that lie furthest from the defect. The atoms described are any hydroxyl's O, the nearest metal to any H on metal and, where electrons are trapped, the nearby metal or pair of metals whose spheres gain most s electrons in r²SCAN. Beside an H, those must also match the metals that hold the electrons in our DFT code. If that leaves no O or no metal, the most changed one is added, which is that within 4 Å whose 1s level the defect moves most, up or down. In, Ga and Zn count as bonded to O within 2.65, 2.35 and 2.5 Å, and to H within 2.45, 2.2 and 2.25, and H to O within 1.3.", "film's_making": "The film is modelled by 8 cubic, periodic and stoichiometric cells of 180 atoms, with no surface and no hydrogen of their own. A learned potential cooled each from a melt, at 10 K/ps from 1,900 to 700 K, at no pressure. r²SCAN relaxed the cells to zero pressure, though a cube keeps a shear stress of about 1 GPa, and aged them: it put a vacancy (neutral, and +2) or a proton at each O, or a hydride beside each metal atom, relaxed, undid that and relaxed again, and kept any form that was over 0.04 eV lower with no O–O or metal–metal bond. A wider search can still find lower ones. A sputtered or ALD film isn't made so, and its structure may differ.", "known_errors": "An initial-state shift can have the wrong sign beside a defect: in our first 450 or so defects, r²SCAN's hole added 0.4 to 1.0 eV at a hydroxyl, and took 0.3 to 1.0 eV from a metal with trapped electrons, 0.2 ± 0.1 from a hydride's metal and 0.1 ± 0.2 from an O beside a vacancy. Beside a charged defect that was alone, with no free carriers, the shifts would be roughly 0.2 eV higher for each positive charge and lower for each negative one, which can be 100% of them, and that isn't added. The few drawn atoms leave the zero of the shifts with a hole unsure by about 0.04 eV, or 8% of a shift of 0.5 eV. In five defects' cells, a cutoff of 600 eV or four k-points moved r²SCAN's shifts by at most 0.01 eV, or 2% of their mean size. Between gases, such shifts were within about 5% of those of PySCF with all electrons, though each metal had only two or three gases. No larger cell was tried, and no second code has repeated a film.", "lab_check": "Against hydroxyls' measured O 1s shifts in eight crystalline hydroxides and oxyhydroxides, r²SCAN's were 14% (0.16 eV) off on average, mostly too small, which passes our bar of 25%. LAK's and HSE06's were 12% off. In amorphous InGaZnO₄, ZnGa₂O₄ and ZnAl₂O₄, seven separations of O 1s from a metal's line, less the same in that metal's own oxide, were 92% (0.23 eV) off in r²SCAN, which misses that bar, though the sources themselves scatter by 0.1 to 0.3 eV. The shifts of metal–metal bonds in GaSe and InSe had the right sign and were 33% too small, but are too few for a test. No shift at a vacancy or a hydride was checked.", "series": "XPS shifts: added H atoms in amorphous In–Ga oxide (In:Ga = 2:1)", "cell": {"name": "cell 6, site 78", "atoms_with_no_defect": "In48 Ga24 O108", "side_Å": 13.28, "film's_density_g/cm³": 6.44}, "charge": "−1", "hydrogen_is": "a hydroxyl", "atoms_within_4_Å_of_the_defect_or_described_below,_by_their_numbers_in_this_cell,_xyz_in_Å": "H 180: 0.00 0.00 0.00; O 78: -0.29 -0.18 -0.92; O 116: -0.21 0.15 1.72; O 113: 2.29 0.33 0.03; In 13: -1.83 -1.48 0.16; Ga 49: 1.57 0.69 1.70; In 9: -1.74 1.36 -1.43; In 15: 1.51 1.02 -1.91; O 101: -2.85 0.43 0.26; O 109: -0.99 2.82 0.05; O 76: 1.65 -1.63 1.98; In 5: -1.69 1.73 1.87; Ga 52: -0.04 -1.50 2.86; O 134: -0.89 -2.96 -0.95; In 24: 1.03 -2.47 -1.98; Ga 57: 1.86 -2.82 0.50; O 154: -0.36 1.78 -2.94; O 173: -1.70 -2.12 2.20; O 131: 1.77 -0.75 -2.96; O 82: 1.93 2.54 1.71; O 98: 1.93 3.01 -1.24", "about_this_form": ["Its H is bonded as at charge +1, and metals nearby trap the two further electrons. Except in Ga-rich films with no In, such forms nearly always lie over their site's form at +1 in HSE06, even with the Fermi level at the conduction edge.", "The film doesn't go back once this defect is undone, so its changes include a lasting rearrangement."], "atoms": [{"line": "O 1s of atom 78", "is": "a hydroxyl's O", "neighbours_(and_how_many_O_each_metal_has)": "In at 2.17 Å (6 O), In at 2.29 Å (5 O), In at 2.38 Å (6 O); H at 0.985 Å", "from_the_defect_Å": 0.98, "in_the_perfect_film": "In at 2.16 Å (6 O), In at 2.17 Å (6 O), In at 2.25 Å (5 O), In at 2.30 Å (6 O)", "moved_from_there_Å": 0.48, "initial-state_shift_in_r²SCAN_eV": 0.95, "of_which_the_change_from_the_perfect_film_eV": 1.09, "shift_with_the_hole_eV": {"r²SCAN": 1.46, "LAK": 1.58, "HSE06": 1.47}}, {"line": "Ga 2p of atom 57", "is": "a metal with a share of the trapped electrons", "neighbours": "O at 1.88, 1.91 and 1.92 Å; nearest metal In at 2.65 Å", "from_the_defect_Å": 3.42, "in_the_perfect_film": "O at 1.84, 1.89, 1.91, 1.98 and 2.08 Å; nearest metal Ga at 2.73 Å", "moved_from_there_Å": 0.34, "s_electrons_gained_in_r²SCAN": 0.15, "initial-state_shift_in_r²SCAN_eV": 0.04, "of_which_the_change_from_the_perfect_film_eV": 0.15, "shift_with_the_hole_eV": {"r²SCAN": -0.54, "LAK": -0.59, "HSE06": -0.6}}, {"line": "In 3d of atom 24", "is": "a metal with a share of the trapped electrons", "neighbours": "O at 2.11, 2.12, 2.24 and 2.39 Å; nearest metal Ga at 2.65 Å", "from_the_defect_Å": 3.33, "in_the_perfect_film": "O at 2.06, 2.08, 2.16, 2.16 and 2.25 Å; nearest metal Ga at 3.15 Å", "moved_from_there_Å": 0.48, "s_electrons_gained_in_r²SCAN": 0.11, "initial-state_shift_in_r²SCAN_eV": 0.08, "of_which_the_change_from_the_perfect_film_eV": 0.06, "shift_with_the_hole_eV": {"r²SCAN": -0.44, "LAK": -0.48, "HSE06": -0.51}}], "other_atoms_within_4_Å": {"columns": "the atom (and its neighbours), its distance from the defect in Å, its initial-state shift in r²SCAN, and the change in that from the perfect film, in eV", "rows": ["O 116 (InGa2, was In2Ga2) 1.74 0.38 -0.03", "O 113 (InGa2) 2.32 0.10 -0.03", "In 13 (5 O, was 6 O) 2.36 0.42 0.36", "Ga 49 (5 O, was 4 O) 2.42 0.23 0.01", "In 9 (6 O) 2.63 -0.11 0.18", "In 15 (6 O) 2.64 0.20 0.06", "O 101 (In4) 2.89 0.55 0.14", "O 109 (In3Ga) 2.99 -0.24 -0.03", "O 76 (InGa3, was InGa2) 3.05 0.46 0.02", "In 5 (6 O) 3.06 -0.21 0.07", "Ga 52 (5 O) 3.23 0.36 0.08", "O 134 (In4, was In3Ga) 3.23 -0.29 -0.38", "O 154 (In4) 3.46 -0.11 0.15", "O 173 (In3Ga) 3.50 0.90 0.35", "O 131 (In2Ga) 3.53 -0.18 0.13", "O 82 (In2Ga2) 3.62 0.09 -0.07", "O 98 (In4) 3.78 0.02 -0.03"]}, "initial-state_shifts_in_r²SCAN_of_the_cell's_107_O_other_than_a_hydroxyl's": {"mean_change_from_the_perfect_film_of_the_11_within_4_Å_eV": 0.02, "greatest_eV": {"here": 0.9, "at_the_same_sites_in_the_perfect_film": 0.8}, "number_over_+0.8_eV": {"here": 1, "at_the_same_sites_in_the_perfect_film": 0}}, "rough_addition_to_the_shifts_beside_the_defect_if_it_were_alone,_with_no_background_or_free_carriers,_as_a_point_charge_in_the_film's_calculated_static_permittivity_eV": -0.17, "mean_seconds_for_one_hole_on_16_vCPUs,_with_the_last_two_starting_from_r²SCAN's_orbitals": {"the start in PBEsol": 331, "r²SCAN": 488, "LAK": 678, "HSE06": 3128}, "run_times": ["r²SCAN ground state, with core levels and field gradients, in VASP, 2 runs (180 to 181 atoms): 526 to 545 s each on 16 vCPUs (Intel Xeon).", "single points with a core hole in r²SCAN, then LAK, then HSE06, in VASP, 3 runs (181 atoms): 4,173 to 4,948 s each on 16 vCPUs (AMD EPYC).", "LAK ground state, with core levels and field gradients, in VASP (181 atoms): 996 s on 16 vCPUs (AMD EPYC).", "HSE06 ground state, with core levels and field gradients, in VASP (181 atoms): 3,424 s on 16 vCPUs (AMD EPYC)."]}